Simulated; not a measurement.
{"formula": "MgTeO4", "space_group": "P2/c", "property": "point defect", "of": {"defect": "interstitial H"}, "method": {"name": "HSE06 supercell at one k-point, with the atoms held where r²SCAN left them after a search in PBEsol, and corrected for its size", "program": "VASP 6.6.1, with our DFT code for the band gap and the permittivities, and pydefect 0.10.1 for the correction"}, "notes": ["Charges from +1 to −1 were calculated, in a supercell of 96 atoms whose images lie 10.9 Å apart. There, at one mean-value k-point, away from Γ, VASP relaxed twelve defect structures with PBEsol, and then, with r²SCAN, the best at each charge that the defect held. A relaxation stops, often at its first step in the second functional, once it is predicted to gain under 4 meV more in the first or 8 meV in the second, and that gain is counted. One that runs out of steps may have up to 50 meV left. The size correction (after Kumagai and Oba) uses a static permittivity of 8.5 to 11.0 by axis.", "VASP then ran HSE06 on three of the defect's structures and on the perfect cell, with the atoms held. Those are the states that were stable in r²SCAN or might become so, and the hybrid hasn't tested any other charge. The valence-band top is the perfect cell's highest level, moved by r²SCAN's step from its k-point to the true top, and the gap of 3.6 eV is HSE06's by our DFT code. These values leave out spin–orbit coupling, which hardly changes the ground state's gap.", "Only its likeliest places were calculated, so a lower one may have been missed. Only the nearest neighbours are listed, so longer bonds may be left out.", "The remaining notes are on the crystal's structure and ground state.", "The gap in r²SCAN is typically 20 to 30% too narrow, by our tests."], "caution": "Some of these results are doubtful; see the notes after them.", "structure": {"cell": {"a": 4.689, "b": 5.599, "c": 5.038, "beta": 93.11}, "sites": [["Mg", "2e", 0, 0.1525, 0.25], ["Te", "2f", 0.5, 0.6662, 0.25], ["O", "4g", 0.24, 0.1229, 0.5949], ["O", "4g", 0.2818, 0.395, 0.0665]], "relaxed_in": "r²SCAN", "starting_structure": "a calculated one from the Materials Project"}, "values": {"host_band_gap_eV": 3.62, "stable_charges": null, "transition_levels": [{"charges": "+1/-1", "above_valence_band_eV": null, "below_conduction_band_eV": null}]}, "ground_state": {"method": "r²SCAN", "program": "our DFT code", "energy_above_hull_meV_per_atom": 0, "magnetic_order": "none"}, "notes_on_the_results": {"notes": ["As the Fermi level rises through the gap, the defect's charge seems to go from +1 to −1. (+1/−1) isn't settled: at a charge of 0, the study in r²SCAN, with self-interaction taken out, traps its electron, and the hybrid binds it less than that study does, and by under 0.6 eV if at all, on a structure from that study. Whatever that state's energy, the charges +1 and −1 cross 3.38 eV above the valence-band top and 0.24 eV below the conduction-band bottom, so the donor level is at least that deep. The charge of −1 may not be stable at all, since the state at a charge of 0 may lie lower.", "Counting from the valence-band top, the study from r²SCAN's energies, in the same gap, has (+1/0) at 2.88 eV. That study's energy at a charge of 0 isn't plain r²SCAN's, whose self-interaction tends to spread a carrier. The trapped electron's energy is taken from its orbital, as calculated in the same structure without that carrier. Not all of that study's levels are settled.", "At a charge of +1, it has 1 O at 1.06 Å. At a charge of −1, it has 1 O at 1.00 Å.", "With self-interaction taken out, the study in r²SCAN traps an electron 0.73 eV from the conduction-band bottom, at a charge of 0. Methods can differ by half an eV or more on such a carrier, even on one structure.", "These further numbers aren't settled. A state at a charge of 0 isn't counted, since a carrier is bound less than in r²SCAN with its self-interaction taken out. If it is counted, then by HSE06's own states, at +1, 0 and −1, the metastable (+1/0) lies 0.21 eV below the conduction-band bottom.", "No starting structure put a second electron into the first one's distortion, so a state with two may lie lower than any here, which would deepen its level or add one.", "HSE06 often makes so wide a gap too narrow, by a few tenths of an eV or, in the widest, by over 2 eV, so levels may lie further from one edge or both than is given, and one just inside the true gap may be missed."], "on_the_method": {"known_error": "This sort of defect wasn't checked systematically, but donors' levels deeper than 0.1 eV were 0.3 eV from measured ones on average, and anion vacancies' 0.5 eV."}}, "run_times": {"this_property": ["Our DFT code, r²SCAN single point (12 atoms, 72 k-points): 8 s on 4 vCPUs (Intel Xeon Platinum 8488C).", "Our DFT code, HSE06 single point with band energies (12 atoms, 72 k-points, bands at 1 k-point): 50 s on 16 vCPUs (Intel Xeon).", "Our DFT code, r²SCAN single point with band energies (12 atoms, 160 k-points, bands at 4 k-points): 12 s on 4 vCPUs (Intel Xeon).", "Our DFT code, r²SCAN DFPT Γ-point phonons, permittivity and Born charges with their ground state (12 atoms, 108 k-points, further k-points of its own for the field's response): 76 s on 4 vCPUs (AMD EPYC).", "pydefect, finite-size charge corrections, 20 runs: 2 to 4 s each on 4 vCPUs, summing to 48 s.", "Its runs, timed or not, include those on the perfect crystal, and the semilocal search for the defect's structures."]}}